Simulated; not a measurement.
{"formula": "Tl3In3SnI8", "space_group": "R-3m", "property": "electric field gradients and quadrupole couplings", "method": {"name": "r²SCAN+rVV10", "program": "dft", "known_error": "In our tests on 74 crystals, 83 quadrupole couplings of various elements lay typically 10% from the measured ones, and within 25% four times in five, though small ones can be far off."}, "notes": ["The gradients are for atoms at rest. Vzz is the tensor's principal value of largest size. A coupling is the size of eQVzz/h, for the isotope's tabulated quadrupole moment Q (Stone, IAEA, INDC(NDS)-0833, 2021). A site's number counts its element's sites in the structure's order.", "Spin–orbit coupling is left out, which can move the gradients at and beside Tl, In, Sn and I. In our tests it moved some heavy elements' by next to nothing, and Bi's in Bi₂Se₃ by over half.", "We haven't compared a gradient at Tl with measurement, so the known error doesn't cover it.", "The remaining notes are on the crystal's structure and ground state.", "Without spin–orbit coupling, the gap in r²SCAN+rVV10 of a halide of Tl or Pb is typically about 10% too narrow.", "With spin–orbit coupling a gap in r²SCAN+rVV10 is usually too narrow, so it needn't be nearer the real one than the gap without."], "values": {"sites": {"Tl": {"Vzz_1e21_V_per_m2": 3.23, "asymmetry": 0.58}, "In": {"Vzz_1e21_V_per_m2": 1.21, "asymmetry": 0.51, "isotope": "115In", "quadrupole_coupling_size_MHz": 22.7, "highest_NQR_line_MHz": 3.7}, "Sn": {"Vzz_1e21_V_per_m2": 0.055, "asymmetry": 0.0}, "I1": {"Vzz_1e21_V_per_m2": 0.25, "asymmetry": 0.0, "Vzz_axis": "along c", "isotope": "127I", "quadrupole_coupling_size_MHz": 4.22, "highest_NQR_line_MHz": 1.26}, "I2": {"Vzz_1e21_V_per_m2": 7.1, "asymmetry": 0.04, "Vzz_axis": "towards a neighbouring Sn", "isotope": "127I", "quadrupole_coupling_size_MHz": 118, "highest_NQR_line_MHz": 35.4}}}, "structure": {"cell": {"a": 9.716, "c": 23.943}, "sites": [["Tl", "9d", 0.5, 0, 0.5], ["In", "9e", 0.5, 0, 0], ["Sn", "3a", 0, 0, 0], ["I", "6c", 0, 0, 0.2511], ["I", "18h", 0.1565, 0.8435, 0.0773]], "relaxed_in": "r²SCAN+rVV10", "starting_structure": "a calculated one from the Alexandria database"}, "ground_state": {"method": "r²SCAN+rVV10", "program": "dft", "energy_above_hull_meV_per_atom": 54, "magnetic_order": "none"}, "notes_on_the_results": {"notes": ["By Löwdin's projections, I1's p orbital along the axis of Vzz holds 1.73 electrons, and the two across it 1.73 each on average; I2's p orbital along the axis of Vzz holds 1.73 electrons, and the two across it 1.75 each on average. These counts move charge from anions to cations, so they compare only between sites with like neighbours, and to about 0.03 electron. In our tests an imbalance of under 0.2 electron followed the gradient poorly."]}, "run_times": {"this_property": ["r²SCAN+rVV10 single point with electric field gradients (15 atoms, 4×4×4 k-mesh): 32 s on 4 vCPUs (Intel Xeon).", "r²SCAN+rVV10 single point (15 atoms, 4×4×4 k-mesh): 47 s on 4 vCPUs (Intel Xeon).", "Together these used 5.3 vCPU-minutes."]}}